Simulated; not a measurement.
{"formula": "ZrO2", "space_group": "Pnma", "property": "dielectric response", "method": {"name": "r²SCAN perturbation theory, at 0 K", "program": "dft", "known_error": "In our tests against measurements, in r²SCAN, electronic permittivities under 5, in transition metals' compounds, were typically 10% off (4 crystals), and static ones under 20 were 4% off (85, mostly measured at room temperature)."}, "notes": ["The indices and the reflectance, at normal incidence, hold well below the gap and above the vibrations, and the polarisability is by Clausius and Mossotti's relation. A single permittivity is a mean over directions, and the single index and the reflectance follow from the mean electronic permittivity. The principal indices are listed lowest first, and the birefringence is their spread.", "Tensors have x along a and y in the plane of a and b, and a Born tensor is that of the atom at its site's listed position, with a row for each direction of the field. An element's sites are numbered in the structure's order.", "The listed frequencies are harmonic, at Γ and transverse, with each degenerate set given once. Stability away from Γ wasn't calculated.", "The remaining notes are on the crystal's structure and ground state.", "A real form can lie above another if it is made at high pressure or temperature. DFT can also misrank two forms, as r²SCAN puts rutile above anatase, and hcp Co above bcc.", "The gap in r²SCAN is typically 20 to 30% too narrow, by our tests."], "caution": "Some of these results are doubtful; see the notes after them.", "structure": {"cell": {"a": 7.677, "b": 3.446, "c": 5.418}, "sites": [["Zr", "4c", 0.1693, 0.25, 0.1446], ["O", "4c", 0.3565, 0.25, 0.8703], ["O", "4c", 0.3901, 0.25, 0.392]], "relaxed_in": "r²SCAN", "starting_structure": "a calculated one from the Alexandria database"}, "values": {"static_permittivity": 17.3, "electronic_permittivity": 4.69, "ionic_permittivity": 12.6, "refractive_index": 2.16, "principal_refractive_indices": [2.116, 2.178, 2.2], "birefringence": 0.083, "reflectance_below_the_gap": 0.135, "electronic_polarisability_Å3_per_formula_unit": 4.72, "static_permittivity_tensor": [[14.7, 0, 0], [0, 21.3, 0], [0, 0, 15.8]], "electronic_permittivity_tensor": [[4.48, 0, 0], [0, 4.84, 0], [0, 0, 4.74]], "born_charges_e": [{"site": "Zr", "mean": 5.09, "tensor": [[4.79, 0, 0.9], [0, 5.35, 0], [0, 0, 5.12]]}, {"site": "O1", "mean": -2.5, "tensor": [[-1.64, 0, 0.72], [0, -2.94, 0], [0.77, 0, -2.92]]}, {"site": "O2", "mean": -2.59, "tensor": [[-3.16, 0, -0.17], [0, -2.41, 0], [-0.35, 0, -2.2]]}], "infrared_active_frequencies_cm-1": [195, 234, 306, 316, 343, 382, 421, 486, 527, 559, 654, 676], "permittivity_that_each_adds": [0.13, 0.1, 5.25, 1.54, 0.53, 2.95, 1.19, 0.52, 0.23, 0.11, 0.0, 0.01], "other_optical_frequencies_cm-1": [101, 123, 164, 167, 199, 208, 290, 331, 348, 354, 384, 393, 422, 464, 503, 520, 520, 534, 579, 602, 710], "highest_polar_longitudinal_frequency_cm-1": 721}, "measured": ["Measured on ZrO2 (phase not stated): electronic permittivity 4.8 (refractive index squared).", "Measured on ZrO2 (phase not stated): electronic permittivity 4.8 (from refractive index squared).", "Measured on ZrO2 (monoclinic, P21/c): highest zone-centre phonon 757 cm⁻¹ (highest Raman-active mode, Raman spectroscopy).", "Measured on ZrO2 (monoclinic, P21/c): highest zone-centre phonon 753 cm⁻¹ (powder, Raman spectroscopy).", "Measured on ZrO2 (cubic, Fm-3m): refractive index 2.16 (single crystal, at 589 nm, synthetic cubic zirconia gem).", "Measured on ZrO2 (phase not stated): refractive index 2.2 (mean index).", "Measured on ZrO2 (baddeleyite, P21/c): size of the birefringence 0.07 (greatest minus least index).", "Measured on ZrO2 (phase not stated): size of the birefringence 0.07.", "Measured on ZrO2 (phase not stated): static permittivity 25 (gate dielectric).", "Measured on ZrO2 (phase not stated): static permittivity 25 (approximate value).", "Measured on ZrO2 (fluorite, Fm-3m): zone-centre LO phonon 680 cm⁻¹."], "ground_state": {"method": "r²SCAN", "program": "dft", "energy_above_hull_meV_per_atom": 27, "magnetic_order": "none"}, "notes_on_the_results": {"notes": ["The k-mesh may be coarse for the vibrations. It wasn't refined further, since a small error in their forces would change the static permittivity by under 4%.", "Of the 12.6 that the ions add to the mean permittivity, 5.25 comes from the vibration at 306 cm⁻¹ (kinetic energy 76% O and 24% Zr), 2.95 from that at 382 cm⁻¹ (79% O and 21% Zr) and 1.54 from that at 316 cm⁻¹ (62% Zr and 38% O). The lowest vibration that adds 0.1 or more is at 195 cm⁻¹ (81% O and 19% Zr), and adds 0.13. The polar vibrations' mean frequency, weighted by what each adds and taken over inverse squares, is 336 cm⁻¹.", "The lowest optical vibration's kinetic energy is 81% Zr and 19% O, and the highest one's 95% O.", "The structure's symmetry forbids piezoelectricity.", "The remaining notes are on the crystal's structure and ground state.", "The crystal lies 27 meV per atom above another structure of this formula, a measured one (COD 2300296) in space group P2_1/c."]}, "run_times": {"this_property": ["r²SCAN DFPT Γ-point phonons, permittivity and Born charges with their ground state (12 atoms, 60 k-points, further k-points of its own for the field's response): 22 s on 16 vCPUs (Intel Xeon)."]}}